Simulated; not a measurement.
{"formula": "SrCu3Mn4O12", "space_group": "Im-3", "property": "lattice thermal conductivity", "of": {"temperature_K": 600}, "method": {"name": "the phonons' Boltzmann equation with three-phonon, four-phonon and isotope scattering but none by electrons or spins, and wave-like tunnelling between branches, on forces from r²SCAN+U", "program": "The DFT code, phono3py 4.13 and FourPhonon 1.3, with our own scripts for the force constants", "known_error": "In our test of r²SCAN near 300 K on 44 crystals that are bonded in three dimensions, it lay typically 13% above single crystals' measured values and 50% above polycrystals', and one in ten was off by a factor of 2. None of those was a metal or a magnet, or held hydrogen."}, "notes": ["The crystal is taken as perfectly ordered, and any mixing of its elements on one kind of site, as in a solid solution, would usually lower the conductivity, and greatly if their masses differ widely.", "The conductivity is a mean over directions, for the perfect lattice as it is at 0 K, whether or not that survives to this temperature.", "The force constants were fitted to the forces in 50 randomly displaced supercells, without the long-range forces of Born charges, which need a gap.", "The forces are those of the ferrimagnetic state that was calculated, at 0 K. Heat that the spins carry is left out, and so is their scattering of phonons. That scattering would lower the lattice's part, above all where the spins are disordered.", "The strongest bonds set the cubic forces' share, which says little of a loosely held atom.", "The carriers' medians are weighted by the heat that each mode carries, and that of the free path needn't be the product of the other two. These medians follow whichever modes still carry the heat, so more scattering can raise them.", "Branches are counted from the lowest at each wavevector.", "The phonons' mesh has 343 wavevectors, and a listed mode's share of the heat is that of all its equivalent wavevectors together. The modes nearest Γ also stand for the longer waves that the mesh misses, so their shares, and those of the lowest frequencies, depend on the mesh.", "Tunnelling between branches is in the conductivity, and is left out of the shares of the heat and of the medians.", "The heat capacity and the diffusivity too are the vibrations' alone.", "The supercells' electrons are smeared by 0.2 eV, which weakens any anomaly that comes from the Fermi surface.", "Wavevectors q are in the reciprocal axes of the conventional cell.", "The remaining notes are on the crystal's structure and ground state.", "r²SCAN binds monovalent Cu in oxides too weakly against divalent Cu and the metal, by about 0.1 eV for each Cu atom in our test against measurement. So it makes Cu₂O unstable against CuO and Cu, though the real one is stable.", "r²SCAN+U can choose the wrong magnetic order, or give one to a crystal that really has none."], "caution": "Some of these results are doubtful; see the notes after them.", "values": {"conductivity_W_per_m_K": 8.3, "isotopically_pure_conductivity_W_per_m_K": 8.3, "conductivity_in_100_nm_grains_W_per_m_K": 5.8, "frequency_below_which_heat_is_carried_in_100_nm_grains_cm-1": {"50%": 114, "90%": 290}, "percent_of_heat_by_the_lowest_three_branches_in_100_nm_grains": 69, "lattice_thermal_diffusivity_mm2_per_s": 2.0, "isochoric_heat_capacity_MJ_per_m3_K": 4.04, "heat_carriers": {"median_free_path_nm": 32, "median_speed_km_per_s": 4.2, "median_lifetime_ps": 7.3, "percent_of_heat_capacity_that_carries_half_the_heat": 0.56}, "frequency_below_which_heat_is_carried_cm-1": {"50%": 78, "90%": 250}, "percent_of_heat_by_frequency_cm-1": {"0 to 50": 19, "50 to 100": 37, "100 to 150": 24, "150 to 200": 4, "200 to 250": 6, "250 to 300": 4, "300 to 350": 3, "over 350": 3}, "percent_of_heat_by_branch": {"1": 32, "2": 22, "3": 25, "4": 1, "5": 0, "6": 1, "7 to 60": 18}, "modes_that_carry_the_most_heat": [{"branch": 3, "at": "q = (1/7, 1/7, 0)", "equivalent_wavevectors": 12, "frequency_cm-1": 72, "speed_km_per_s": 7.5, "lifetime_ps": 15, "percent_of_heat": 15.6}, {"branch": 1, "at": "q = (1/7, 1/7, 0)", "equivalent_wavevectors": 12, "frequency_cm-1": 40, "speed_km_per_s": 4.3, "lifetime_ps": 42, "percent_of_heat": 14.3}, {"branch": 3, "at": "q = (2/7, 1/7, 1/7)", "equivalent_wavevectors": 24, "frequency_cm-1": 120, "speed_km_per_s": 6.4, "lifetime_ps": 5.4, "percent_of_heat": 6.0}, {"branch": 2, "at": "q = (1/7, 1/7, 0)", "equivalent_wavevectors": 12, "frequency_cm-1": 44, "speed_km_per_s": 4.5, "lifetime_ps": 13, "percent_of_heat": 4.8}, {"branch": 1, "at": "q = (2/7, 1/7, 1/7)", "equivalent_wavevectors": 24, "frequency_cm-1": 71, "speed_km_per_s": 4.3, "lifetime_ps": 8.5, "percent_of_heat": 4.2}, {"branch": 2, "at": "q = (2/7, 1/7, 1/7)", "equivalent_wavevectors": 24, "frequency_cm-1": 72, "speed_km_per_s": 4.2, "lifetime_ps": 7.3, "percent_of_heat": 3.5}, {"branch": 1, "at": "q = (2/7, 0, 0)", "equivalent_wavevectors": 6, "frequency_cm-1": 56, "speed_km_per_s": 4.2, "lifetime_ps": 23, "percent_of_heat": 3.1}, {"branch": 2, "at": "q = (2/7, 0, 0)", "equivalent_wavevectors": 6, "frequency_cm-1": 57, "speed_km_per_s": 4.2, "lifetime_ps": 19, "percent_of_heat": 2.6}], "heat_capacity_weighted_anharmonic_linewidth_percent_of_frequency": 2.3, "cubic_forces_at_classical_thermal_displacements_percent_of_harmonic": 21, "four_phonon_percent_of_heat_carrying_phonons_scattering": 6, "tunnelling_percent_of_conductivity": 10}, "structure": {"cell": {"a": 7.246}, "sites": [["Sr", "2a", 0, 0, 0], ["Cu", "6b", 0, 0.5, 0.5], ["Mn", "8c", 0.25, 0.25, 0.25], ["O", "24g", 0, 0.1841, 0.3053]], "relaxed_in": "r²SCAN+U (U = 1.7 eV on Mn)", "starting_structure": "a calculated one from the Alexandria database"}, "ground_state": {"method": "r²SCAN+U", "program": "dft", "energy_above_hull_meV_per_atom": 16, "magnetic_order": "ferrimagnetic", "kind_of_order_is_decided_in_this_method": false}, "notes_on_the_results": {"notes": ["In r²SCAN+U the crystal has no gap, or one of under 0.1 eV. Heat that electrons carry, which is most of a good metal's, is left out, and so is their scattering of phonons. In our test, InAs, InSb and black phosphorus, whose calculated gaps are under 0.1 eV, came within 13% of their measured conductivities. Cu, TiC and θ-TaN came within 15% of the lattice's part in published calculations that have that scattering, but W was 4 times as high. Al was about 2 to 3.5 times as high as published even without it. TiN, HfN, TaC and NbC, which were checked for their high values, were 4 to 9 times as high as published lattice parts.", "The conductivity would be 6% higher without four-phonon scattering, and 1% higher in the relaxation-time approximation.", "Our own correction for the longest sound waves, which phono3py's mesh samples poorly, gives 16% of the conductivity.", "The grains' walls are taken to scatter every phonon. The conductivity in grains includes 0.84 W/(m K) of tunnelling, which was calculated again with the walls' scattering added to the modes' widths.", "Tunnelling isn't calculated again for the mean values without four-phonon scattering and with one isotope of each element, but is held at 0.84 W/(m K).", "By the fitted force constants, the lowest optical mode at Γ is 142 cm⁻¹, with 83% of its kinetic energy on Cu; and the lowest mode of the waves that double the cell, at N, is 120 cm⁻¹, moving the atoms mostly across the wavevector, with 34% of its kinetic energy on Sr, 31% on Cu, 20% on Mn and 16% on O. A mode can be low because its atoms are heavy, so these shares needn't show which atom is held most loosely.", "A separate calculation of its harmonic spectrum, by frozen waves, found no imaginary mode at its own wavevectors.", "The remaining notes are on the crystal's structure and ground state.", "The magnetic order is undecided, since the runs disagree on how the lowest states rank.", "Against the structure on which the magnetic orders were first compared, the lowest one's relaxation shifts atoms by up to 0.05 Å.", "The crystal comes out as a metal with its U, which suits insulators: a U favours moments, and an order of charges or orbitals that would open a gap can be missed."]}, "run_times": {"this_property": ["Drawing of randomly displaced supercells: 2 s on 4 vCPUs (Intel Xeon).", "r²SCAN+U single point, 54 runs (spin-polarised): from 63 s (80 atoms, 16 k-points) to 9.4 min (100 atoms, 72 k-points) on 16 vCPUs, summing to 2.0 h.", "phono3py and FourPhonon, phonon Boltzmann transport with three-phonon scattering and randomly sampled four-phonon processes, after a fit of force constants to given forces (20 atoms, 343 three-phonon q-points): 2.5 min on 16 vCPUs (AMD EPYC).", "Together these used 33 vCPU-hours."]}}